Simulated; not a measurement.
{"formula": "TlInGe2Cl8", "space_group": "P-1", "property": "one free layer's structure and bands, and the energy to peel it off the crystal", "method": {"name": "r²SCAN+rVV10, with HSE06 for the gap that is marked so", "program": "dft", "known_error": "In our tests its exfoliation energies lay within the wide scatter of measurements for three crystals and 35% under the one measurement for a fourth, the gaps of 11 monolayers were on average a fifth narrower than tunnelling spectra give on a substrate (which itself narrows them), and the ionisation energies of three dichalcogenides were within 0.15 eV of the usual values on a substrate, so that with the narrow gaps their affinities came out 0.4 to 0.6 eV too large, while wide-gap BN's ionisation energy was 1.5 eV too small. Those tests were all without HSE06."}, "notes": ["Here k is in the reciprocal vectors of the layer's cell.", "The layer's other figures leave out spin–orbit coupling.", "The layer was relaxed with about 14 Å of vacuum between its images, keeping its symmetry, and wasn't tested for distortions or unstable vibrations. Its cell is converged to about 0.3% by its stress, with any steps made between relaxations in fixed cells.", "The space group and the ground state are the bulk crystal's, as are the sizes of the errors in the later notes, though their warnings about the method hold for the layer too.", "The remaining notes are on the crystal's structure and ground state.", "Without spin–orbit coupling, the gap in r²SCAN+rVV10 of a halide of Tl or Pb is typically about 10% too narrow."], "caution": "Some of these results are doubtful; see the notes after them.", "values": {"exfoliation_energy_meV_per_Å2": 16.0, "exfoliation_energy_meV_per_atom": 70, "layer_band_gap_eV": 3.59, "layer_gap_is_direct": null, "layer_least_direct_gap_eV": 3.64, "layer_least_direct_gap_at": "k = (0.5, 0)", "layer_band_gap_hse06_eV": 4.26, "layer_band_gap_with_spin_orbit_eV": 3.58, "layer_ionisation_energy_eV": 6.74, "layer_electron_affinity_eV": 3.15, "layer_magnetic_order": "none", "layer_thickness_between_outermost_nuclei_Å": 5.6, "layer_strain_when_freed_percent": {"least": -2.0, "greatest": 2.8}, "layer_spacing_in_the_crystal_Å": 6.23, "shortest_contact_between_layers_Å": 3.37}, "structure": {"free_layer": {"layer_group_in_its_standard_setting": "p-1", "cell": {"a": 6.051, "b": 8.831, "gamma": 99.42}, "columns": ["element", "x", "y", "height_Å"], "atoms": [["Tl", 0.0, 0.0, 0.0], ["In", 0.0, 0.5, 0.0], ["Ge", 0.4728, 0.3009, -2.802], ["Ge", 0.5272, 0.6991, 2.802], ["Cl", 0.1027, 0.3094, -1.911], ["Cl", 0.5202, 0.1004, -1.512], ["Cl", 0.6425, 0.5088, -1.477], ["Cl", 0.1733, 0.7135, -1.281], ["Cl", 0.8267, 0.2865, 1.281], ["Cl", 0.3575, 0.4912, 1.477], ["Cl", 0.4798, 0.8996, 1.512], ["Cl", 0.8973, 0.6906, 1.911]], "relaxed_in": "r²SCAN+rVV10"}, "bulk_crystal": {"cell": {"a": 6.108, "b": 6.627, "c": 8.761, "alpha": 75.77, "beta": 78.08, "gamma": 100.36}, "sites": [["Tl", "1a", 0, 0, 0], ["In", "1b", 0, 0, 0.5], ["Ge", "2i", 0.658, 0.4524, 0.2089], ["Cl", "2i", 0.1321, 0.7923, 0.3302], ["Cl", "2i", 0.014, 0.7022, 0.7599], ["Cl", "2i", 0.4157, 0.2379, 0.4647], ["Cl", "2i", 0.5575, 0.2355, 0.0586]], "relaxed_in": "r²SCAN+rVV10", "starting_structure": "a calculated one from the Alexandria database"}}, "ground_state": {"method": "r²SCAN+rVV10", "program": "dft", "energy_above_hull_meV_per_atom": 64, "magnetic_order": "none"}, "notes_on_the_results": {"notes": ["The layer's gap comes out indirect, with its valence top at a point near k = (0.17, 0.07) and its conduction bottom at k = (0.5, −0.5), but by under 0.1 eV, too little for the method to settle.", "In HSE06, by the DFT code, at the same positions and without spin–orbit coupling, the layer's gap is 4.26 eV, direct or nearly so. The crystal's gap in HSE06 is 3.86 eV.", "In the DFT code's r²SCAN+rVV10, the layer's gap is 3.58 eV with spin–orbit coupling and 3.59 eV without.", "The shortest contact between the crystal's layers is Ge–Cl, which may be partly a chemical bond, unlike those in the van der Waals crystals of our tests.", "The remaining notes are on the crystal's structure and ground state.", "The crystal's relaxation moved far from the starting structure."]}, "run_times": {"this_property": ["r²SCAN+rVV10 single point, 10 runs (12 atoms, 60 k-points): 4 to 13 s each on 16 vCPUs, summing to 87 s.", "r²SCAN+rVV10 single point, 3 runs (12 atoms, cell with vacuum): from 17 s (12 k-points) to 29 s (8 k-points) on 4 vCPUs (Intel Xeon), summing to 64 s.", "r²SCAN+rVV10 relaxation in a fixed cell, 6 runs (12 atoms, 12 k-points, cell with vacuum): from 6 s (5 steps) to 50 s (7 steps) on 16 vCPUs, summing to 1.9 min.", "r²SCAN+rVV10 single point with band energies, 4 runs (12 atoms, 12 k-points, cell with vacuum): from 12 s to 25 s (both of those: bands at 75 k-points) on 16 vCPUs, summing to 75 s.", "HSE06 single point with band energies (12 atoms, 6 k-points, bands at 3 k-points, cell with vacuum): 31 s on 32 vCPUs (Intel Xeon).", "HSE06 single point with band energies (12 atoms, 18 k-points, bands at 3 k-points): 12 s on 16 vCPUs (Intel Xeon).", "r²SCAN+rVV10+SOC single point with band energies (12 atoms, 8 k-points, bands at 13 k-points, cell with vacuum): 34 s on 16 vCPUs (Intel Xeon).", "Together these used 1.8 vCPU-hours."]}}